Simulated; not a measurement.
{"formula": "VMo2Si6", "space_group": "C222", "property": "phonon-limited electrical resistivity", "method": {"name": "An attempt at harmonic phonons and their coupling to each spin's electrons by linear response in PBEsol, without spin–orbit coupling", "program": "dft", "known_error": "It leaves out magnons and disorder of the spins, and in our tests it gave 0.24 to 0.79 times the measured resistivities of seven magnets that are ordered at 300 K, and Fe's current a polarisation of 21%, against 77% measured in a film (arXiv:2412.20531)."}, "notes": ["It's in PBEsol since we don't run r²SCAN's linear response on magnets."], "caution": "The crystal's structure or ground state is in some doubt; see the notes after the results.", "structure": {"cell": {"a": 4.579, "b": 7.955, "c": 6.448}, "sites": [["V", "2a", 0, 0, 0], ["Mo", "4k", 0.25, 0.25, 0.6662], ["Si", "4g", 0, 0.3389, 0], ["Si", "8l", 0.2473, 0.4194, 0.3286]], "relaxed_in": "r²SCAN", "starting_structure": "a calculated one from the Alexandria database"}, "values": {"resistivity_300K_microohm_cm": null}, "ground_state": {"method": "r²SCAN", "program": "dft", "energy_above_hull_meV_per_atom": 20, "magnetic_order": "antiferromagnetic", "kind_of_order_is_decided_in_this_method": false}, "notes_on_the_results": {"notes": ["No value is given. PBEsol loses its moments, so the response would be of another state than the ground state's. Either state may be the real one.", "The remaining notes are on the crystal's structure and ground state.", "The magnetic order is undecided, since the lowest states are too close to rank with confidence. Only some starts reach its moments, and DFT often gives such a metal moments that the real one lacks, so this one's may not be real."]}, "run_times": {"this_property": ["PBEsol single point (18 atoms, 45 k-points, spin-polarised): 10 s on 4 vCPUs (AMD EPYC).", "PBEsol single point, 2 runs (18 atoms, 384 k-points): 8 s and 18 s (spin-polarised) on 16 vCPUs (AMD EPYC).", "PBEsol relaxation (18 atoms, 160 k-points, 6 steps): 8 s on 16 vCPUs (AMD EPYC).", "Together these used 9.7 vCPU-minutes."]}}